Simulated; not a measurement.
{"material": "Pm-3m LaCd(111) on Pmmn Cu₃Sn(100)", "family": "joints between two conductors", "design": {"substrate": "Cu3Sn", "film": "LaCd", "fit": 1}, "method": "One abrupt interface between two stoichiometric slabs in vacuum, at 0 K, with the film strained to the substrate. Indices are on the axes of each space group's standard setting. Each crystal was relaxed beforehand in r²SCAN+rVV10 in VASP. The learned potential PET-MAD ranked its faces and endings, and with D3 chose the arrangement, and but for magnetic metals and some other magnets set the film's thinning and inner displacements and each slab's far face, which DFT holds as they are. r²SCAN+rVV10 in our DFT code (PAW, 480 eV, dipole correction) relaxed up to 6 Å on each side of the interface, and the same atoms of each slab alone, for up to three pairs of endings. The values are those of the pair with the highest work of separation less the cost of its two cuts, which is the potential's less what the bare slabs gain in DFT.", "check_against_measurements": {"summary": "The works were compared with published values for 30 pairs. The 6 pairs of solid elements, whose values rest on estimated surface energies, were 0.27 J/m² off (root mean square), but the 24 of a metal on a carbide, nitride or boride, mostly measured as liquid drops and then raised by 28% (the median by which the solid metals' calculated surface energies exceed their liquids' measured surface tensions), were 1.3 J/m² too high on average, and their differences hardly beat predicting none (1.15 against 1.26 J/m²). The work functions of 41 faces, nearly all of elements, were 0.31 eV off, and 0.11 eV too low on average. Works between other compounds, and the distance, are unchecked. About a fifth of the library was added after this comparison: most of its magnets, ordered alloys and semimetals, every crystal of over 24 atoms, and those with Pr, Nd or a noble gas.", "properties": {"work of separation": {"bar": "missed, with an error in a change of 1.18 J/m², against a bar of 0.45 and 1.44 for predicting no change", "least_change_taken_as_resolved": "1.45 J/m²"}, "contact potential": {"bar": "missed, with an error in a change of 0.41 eV, against a bar of 0.30 and 0.82 for predicting no change", "least_change_taken_as_resolved": "0.45 eV"}}}, "warnings": ["Nothing tests how far the two crystals would react in time, or whether this interface could be grown. Other faces, endings or oxygen contents can give very different values."], "substrate": {"formula": "Cu3Sn", "space_group": "Pmmn", "lattice_lengths_A": [4.282, 5.459, 4.757], "face": "(100)", "cells_in_the_ending": 1, "outer_planes_before_relaxing": "Cu₃Sn, Cu₃Sn at 2.1 Å", "on_the_relaxed_bare_face": "each element's outermost atom lies at a depth of 0.0 Å for Sn and 0.3 Å for Cu", "bare_work_function_eV": 4.75}, "film": {"formula": "LaCd", "space_group": "Pm-3m", "lattice_lengths_A": [3.905, 3.905, 3.905], "face": "(111)", "cells_in_the_ending": 1, "outer_planes_before_relaxing": "Cd, La at 1.1 Å, Cd at 2.3 Å", "on_the_relaxed_bare_face": "each element's outermost atom lies at a depth of 0.0 Å for Cd and 0.9 Å for La", "note": "The lattice lengths are the unstrained crystal's, and the bare levels the strained film's.", "bare_work_function_eV": 3.63}, "fit": "2 cells of LaCd(111) on 2 of Cu₃Sn(100), with [10-1] along [010], in 51.9 Å² and 72 atoms; the film is strained by −0.5% and −1.1% in the plane and +0.9% along its normal", "values": {"work_of_separation_J_per_m2": 2.02, "shortest_distance_across_A": 2.62, "contact_potential_eV": -1.12}, "standard_errors": {"work_of_separation_J_per_m2": 0.06, "contact_potential_eV": 0.57, "shortest_distance_across_A": 0.04}, "definitions": {"work_of_separation_J_per_m2": "The energy to part the interface into two relaxed slabs, with the film still strained.", "shortest_distance_across_A": "The shortest distance between an atom of the substrate and one of the film.", "contact_potential_eV": "The film's work function less the substrate's, on the bare faces that join.", "standard_errors": "Rough allowances for tied endings, a field in a slab, charge in r²SCAN's bands or a semimetal's gap on the k-mesh. They aren't statistical, and leave out the method's own error."}, "search": ["the learned potential PET-MAD, with D3's dispersion, relaxed 32 placings of 2 pairs of endings, and has a work of separation of 2.14 J/m² for this one", "Cu₃Sn ends, before relaxing and in one cell of its face, in Cu₃Sn, Cu₃Sn at 2.1 Å", "LaCd ends, before relaxing and in one cell of its face, in Cd, La at 1.1 Å, Cd at 2.3 Å"], "other_endings": ["in the same DFT with LaCd ending in La, Cd at 1.1 Å, La at 2.3 Å, which ranks 0.10 J/m² behind: contact potential −2.25 eV and work of separation 1.89 J/m², with a bare work function of 2.50 eV for LaCd and La–Cu nearest across (its joined cell's furthest atom, of La, moved 0.55 Å)", "another pair of endings ties with the first, in this ranking or in the potential's alone, so its values could have come first"], "bonding": "shortest distance across 2.62 Å (Cd–Cu, the film's atom first); contacts within 1.17 times their covalent radii and 0.7 Å of both atoms' shortest: Cd–Cu 11.6 per nm² at 2.62–3.17 Å, Cd–Sn 1.9 per nm² at 2.88 Å, La–Cu 5.8 per nm² at 3.07–3.21 Å, La–Sn 7.7 per nm² at 3.27–3.83 Å", "structure": {"cell_A": [[0.0, 5.459, 0.0], [-9.513, 0.0, 0.0], [0.0, 0.0, 38.4]], "symbols": "Cu Cu Cu Sn Cu Cu Cu Sn Cu Cu Cu Sn Cu Cu Cu Sn Cu Cu Cu Sn Cu Cu Cu Sn Cu Cu Cu Sn Cu Cu Cu Sn Cu Cu Cu Sn Cu Cu Cu Sn Cu Cu Cu Sn Cu Cu Cu Sn La Cd La Cd La Cd La Cd La Cd La Cd La Cd La Cd La Cd La Cd La Cd La Cd", "substrate_atoms": 48, "positions_from_the_learned_potential_A": [[-0.94, 0.0, 7.02], [-3.13, 1.41, 7.02], [-3.13, 4.05, 7.02], [-0.77, 2.73, 6.68], [-3.89, 2.73, 9.09], [-1.6, 1.42, 9.08], [-1.6, 4.04, 9.07], [-3.98, 0.0, 9.08], [-0.96, 5.46, 11.19], [-3.12, 1.39, 11.21], [-3.12, 4.07, 11.21], [-0.75, 2.73, 11.25], [-3.77, 2.73, 13.33], [-1.63, 1.36, 13.38], [-1.62, 4.1, 13.38], [-3.98, 0.0, 13.33], [-0.95, 0.0, 15.48], [-3.17, 1.31, 15.51], [-3.16, 4.12, 15.51], [-0.74, 2.73, 15.57], [-3.94, 2.73, 17.54], [-1.76, 1.35, 17.59], [-1.76, 4.11, 17.59], [-4.05, 5.46, 18.38], [-5.69, 0.0, 7.02], [-7.88, 1.41, 7.02], [-7.89, 4.05, 7.02], [-5.52, 2.73, 6.68], [-8.65, 2.73, 9.09], [-6.36, 1.42, 9.08], [-6.36, 4.04, 9.07], [-8.73, 0.0, 9.08], [-5.71, 5.46, 11.19], [-7.87, 1.39, 11.21], [-7.87, 4.07, 11.21], [-5.51, 2.73, 11.25], [-8.58, 2.73, 13.37], [-6.41, 1.33, 13.32], [-6.4, 4.13, 13.32], [-8.78, 0.0, 13.32], [-5.63, 0.01, 15.43], [-7.87, 1.38, 15.44], [-7.87, 4.08, 15.44], [-5.5, 2.74, 15.39], [-8.35, 2.74, 17.91], [-6.3, 1.31, 17.48], [-6.31, 4.16, 17.48], [-8.75, 0.01, 17.55], [-8.92, 2.72, 31.72], [-2.57, 2.73, 30.69], [-0.97, 0.0, 29.61], [-8.89, 2.74, 28.49], [-2.54, 2.74, 27.31], [-0.95, 0.02, 26.21], [-8.88, 2.74, 25.08], [-2.58, 2.76, 23.75], [-0.86, 0.02, 22.98], [-8.99, 2.76, 21.42], [-2.66, 2.73, 20.31], [-0.94, 5.46, 19.86], [-4.16, 5.45, 31.72], [-7.32, 0.0, 30.69], [-5.73, 2.73, 29.61], [-4.14, 0.01, 28.49], [-7.3, 0.01, 27.31], [-5.71, 2.74, 26.21], [-4.12, 0.02, 25.08], [-7.25, 0.01, 23.9], [-5.8, 2.73, 22.92], [-4.05, 0.0, 21.76], [-7.21, 0.02, 20.35], [-5.83, 2.75, 19.66]], "relaxed_positions_A": [[-0.94, 0.0, 7.02], [-3.13, 1.41, 7.02], [-3.13, 4.05, 7.02], [-0.77, 2.73, 6.68], [-3.89, 2.73, 9.09], [-1.6, 1.42, 9.08], [-1.6, 4.04, 9.07], [-3.98, 0.0, 9.08], [-0.96, 5.46, 11.19], [-3.12, 1.39, 11.21], [-3.12, 4.07, 11.21], [-0.75, 2.73, 11.25], [-3.77, 2.73, 13.36], [-1.63, 1.36, 13.39], [-1.63, 4.1, 13.39], [-3.99, 0.0, 13.33], [-0.95, 0.0, 15.53], [-3.16, 1.32, 15.53], [-3.16, 4.14, 15.53], [-0.75, 2.73, 15.6], [-3.93, 2.73, 17.59], [-1.76, 1.36, 17.64], [-1.76, 4.1, 17.64], [-4.03, 5.46, 18.31], [-5.69, 0.0, 7.02], [-7.88, 1.41, 7.02], [-7.89, 4.05, 7.02], [-5.52, 2.73, 6.68], [-8.65, 2.73, 9.09], [-6.36, 1.42, 9.08], [-6.36, 4.04, 9.07], [-8.73, 0.0, 9.08], [-5.71, 5.46, 11.19], [-7.87, 1.39, 11.21], [-7.87, 4.07, 11.21], [-5.51, 2.73, 11.25], [-8.59, 2.73, 13.37], [-6.41, 1.34, 13.34], [-6.41, 4.12, 13.34], [-8.79, 0.0, 13.34], [-5.62, 0.0, 15.46], [-7.88, 1.37, 15.48], [-7.88, 4.09, 15.48], [-5.51, 2.73, 15.44], [-8.35, 2.73, 17.75], [-6.28, 1.3, 17.53], [-6.29, 4.17, 17.53], [-8.74, 0.0, 17.61], [-8.92, 2.72, 31.85], [-2.57, 2.73, 30.82], [-0.97, -0.0, 29.74], [-8.9, 2.74, 28.62], [-2.54, 2.73, 27.44], [-0.95, 0.01, 26.35], [-8.88, 2.74, 25.21], [-2.57, 2.74, 23.93], [-0.85, 0.01, 23.08], [-9.0, 2.74, 21.54], [-2.68, 2.73, 20.4], [-0.94, 5.46, 19.92], [-4.16, 5.45, 31.85], [-7.33, -0.0, 30.82], [-5.73, 2.73, 29.74], [-4.14, 0.01, 28.62], [-7.3, 0.0, 27.44], [-5.71, 2.74, 26.35], [-4.12, 0.01, 25.21], [-7.25, 0.01, 24.11], [-5.82, 2.73, 23.01], [-4.05, 0.0, 21.83], [-7.17, 0.01, 20.48], [-5.84, 2.74, 19.68]], "largest_force_eV_per_A": 0.019}, "run_times": ["structure search with the learned potential PET-MAD and D3 (72 atoms): 216 s on 16 vCPUs (AMD EPYC).", "r²SCAN+rVV10 relaxation of a slab in our DFT code, 5 runs (24 to 72 atoms): 40 to 453 s each on 16 vCPUs (Intel Xeon).", "r²SCAN+rVV10 single point of a slab in our DFT code, 5 runs (24 to 72 atoms): 82 to 457 s each on 16 vCPUs (Intel Xeon)."]}